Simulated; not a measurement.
{"formula": "Zn2GeSiP4", "space_group": "I-4", "property": "surface energy and band edges", "of": {"face": "(0 0 1)", "terminations": ["half a plane of ZnGe, with 2 P at 1.35 Å beneath it as cut", "half a plane of ZnGe, with 2 P at 1.35 Å beneath it as cut"]}, "method": {"name": "r²SCAN on a slab, with HSE06 for the band edges that are marked so", "program": "dft", "known_error": "In our tests on ten faces, ionisation energies were on average 0.4 eV off in HSE06 and 0.8 in r²SCAN, and up to 1.1 and 1.7 too low (MgO), and seven faces' affinities 0.3 and 0.4 eV off on average, and up to 0.9 and 1.2; the surface energy is untested."}, "notes": ["The band edges are the crystal's own, and leave out the face's states in the gap, which either side may hold.", "The cut leaves half of one plane on each side, and a face that ends in a whole plane can have very different values.", "The cut breaks 6.8 Ge–P (2.33 Å) and 6.8 Zn–P (2.36 Å) bonds per nm², for the two new faces together.", "The slab's two sides end in the same planes, but their atoms may lie differently, so its energy and stress are their means, and any pair of numbers has one for each.", "The slab is bare and stoichiometric. A learned potential (PET-OMat) chose its cut and starting positions, from which r²SCAN relaxed it, with its middle held. A reconstruction may have been missed.", "The remaining notes are on the crystal's structure and ground state.", "The gap in r²SCAN is typically 20 to 30% too narrow, by our tests."], "caution": "Some of these results are doubtful; see the notes after them.", "values": {"mean_surface_energy_J_per_m2": 1.18, "ionisation_energy_eV": [4.74, 4.79], "electron_affinity_eV": [3.35, 3.4], "ionisation_energy_hse06_eV": [4.88, 4.93], "electron_affinity_hse06_eV": [2.99, 3.04], "empty_surface_states_below_conduction_bottom_eV": 0.86, "mean_tensile_surface_stress_averaged_over_directions_N_per_m": 0.8, "outer_atoms_move_out_from_slab_middle_A": [{"Zn": -0.72, "Ge": 0.19}, {"Zn": -0.98, "Ge": 0.41}]}, "structure": {"cell": {"a": 5.413, "c": 10.595}, "sites": [["Zn", "2a", 0, 0, 0], ["Zn", "2c", 0, 0.5, 0.25], ["Ge", "2b", 0, 0, 0.5], ["Si", "2d", 0, 0.5, 0.75], ["P", "8g", 0.2395, 0.2563, 0.6277]], "relaxed_in": "r²SCAN", "starting_structure": "a calculated one from the Open Quantum Materials Database", "slab": {"atoms": 64, "thickness_A": 21.2, "surface_cell": {"a": 7.65, "b": 7.65, "gamma": 90.0}}}, "ground_state": {"method": "r²SCAN", "program": "dft", "energy_above_hull_meV_per_atom": 0, "magnetic_order": "none"}, "notes_on_the_results": {"notes": ["Relaxing forms new P–P bonds of 2.22 Å.", "Another cut of this face gives 1.13 J/m², as the mean of its two sides.", "Another cut of this face, which the learned potential puts about as low or lower, wasn't calculated to the end or failed a check."]}, "run_times": {"this_property": ["The learned potential PET-OMat, first guess at the structure, which DFT may not use (8 atoms): 14 s on 4 vCPUs (Intel Xeon).", "The learned potential PET-OMat, screening and relaxations of candidate slabs, 3 runs (at most 128 atoms): from 48 s (1 face) to 4.4 min (14 faces) on 16 vCPUs, summing to 6.5 min.", "r²SCAN single point, 28 runs: from 14 s (24 atoms, 16 k-points, cell with vacuum) to 6.7 min (80 atoms, 54 k-points, cell with vacuum) on 16 vCPUs (AMD EPYC), summing to 30 min.", "r²SCAN single point, 8 runs: from 8 s (8 atoms, 112 k-points) to 35 s (16 atoms, 112 k-points) on 4 vCPUs (AMD EPYC), summing to 2.0 min.", "r²SCAN relaxation in a fixed cell, 9 runs (cell with vacuum): from 17 s (24 atoms, 9 k-points, 6 steps) to 3.8 min (80 atoms, 24 k-points, 7 steps) on 16 vCPUs (AMD EPYC), summing to 13 min.", "r²SCAN single point with band energies, 3 runs (cell with vacuum): from 44 s (40 atoms, 16 k-points, bands at 20 k-points) to 1.9 min (64 atoms, 18 k-points, bands at 22 k-points) on 16 vCPUs (AMD EPYC), summing to 4.1 min.", "r²SCAN single point with band energies, 2 runs (8 atoms, bands at 1 k-point): 6 s (5×5×5 k-mesh) and 6 s (4×4×4 k-mesh) on 4 vCPUs (AMD EPYC).", "HSE06 single point with band energies, 2 runs (8 atoms, 5×5×5 k-mesh): 17 s (bands at 1 k-point) and 19 s (bands at 3 k-points) on 16 vCPUs (AMD EPYC).", "HSE06 single point, 4 runs (cell with vacuum): from 1.7 min (24 atoms, 4 k-points) to 35 min (48 atoms, 8 k-points) on 16 vCPUs (AMD EPYC), summing to 74 min.", "Together these used 34 vCPU-hours.", "These runs were for 6 cuts of its faces together."]}}